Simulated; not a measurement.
{"formula": "Na2Se3", "space_group": "Pnma", "property": "point defect", "of": {"defect": "O on Se's site", "site": ["Se", "4c", 0.2455, 0.25, 0.843]}, "method": {"name": "r²SCAN supercell at one k-point, searched from several starting structures in PBEsol, corrected for its size, and set against HSE06's band edges", "program": "VASP 6.6.1, with our DFT code for the band edges and the permittivity, and pydefect 0.10.1 for the correction", "known_error": "This sort of defect wasn't checked systematically, but donors' levels deeper than 0.1 eV were 0.4 eV from measured ones on average, and anion vacancies' 0.6 eV, and localised holes were up to 0.8 eV too deep; formation energies were 0.5 eV off for Schottky and Frenkel pairs, nearly all in halides, and a like calculation of neutral oxygen vacancies was 0.8 eV off."}, "notes": ["O₂ is taken as no richer than at 1000 K and 1 bar, and all else is at 0 K.", "An electron that might trap itself beside it wasn't sought. Only the nearest neighbours are listed, so longer bonds may be left out."], "caution": "Some of these results are doubtful; see the notes after them.", "values": {"host_band_gap_eV": 1.4, "stable_charges": [1, 0], "further_charges_may_be_stable": true, "transition_levels": [{"charges": "+1/0", "above_valence_band_eV": 0.26, "below_conduction_band_eV": 1.14, "kind": "hole localised at the defect"}], "formation_energy_with_fermi_level_at_valence_band_top_eV": {"+1": 0.85, "0": 1.11}, "formation_energy_with_fermi_level_in_mid_gap_eV": 1.11, "growth_for_these_energies": {"favours_the_defect": "most", "chemical_potentials_from_elements_at_0_K_eV": {"O": -1.84, "Se": -0.07}, "in_equilibrium_with": ["solid Na₂Se₂ from the Materials Project", "solid Na₂SeO₃ from the Materials Project"]}, "unpaired_electrons": {"+1": 1, "0": 0}}, "structure": {"cell": {"a": 14.012, "b": 8.409, "c": 4.204}, "sites": [["Na", "8d", 0.1216, 0.0265, 0.2003], ["Se", "4c", 0.0204, 0.25, 0.647], ["Se", "4c", 0.2455, 0.25, 0.843], ["Se", "4c", 0.3813, 0.25, 0.197]], "relaxed_in": "r²SCAN", "starting_structure": "a guess, made by putting other elements into another crystal's structure, and relaxing or resizing it with learned potentials"}, "ground_state": {"method": "r²SCAN", "program": "our DFT code", "energy_above_hull_meV_per_atom": 0, "magnetic_order": "none"}, "notes_on_the_results": {"notes": ["Charges from +2 to −2 were calculated, in a supercell of 80 atoms whose images lie 11.9 Å apart. There, at one mean-value k-point, away from Γ, VASP relaxed 19 defect structures with PBEsol, and then, with r²SCAN, the best at each charge that the defect held. A relaxation stops, often at its first step in the second functional, once it is predicted to gain under 4 meV more in the first or 8 meV in the second, and that gain is counted. One that runs out of steps may have up to 50 meV left. The size correction (after Kumagai and Oba) uses a static permittivity of 6.0 to 18.8 by axis. Of three sites it is on the one that is lowest at a charge of 0, by 0.12 and 0.79 eV in PBEsol. Its other charges were started only there, and on another site its levels may differ.", "Aligned by the mean electrostatic potential, HSE06's valence-band top lies 0.36 eV below r²SCAN's, and its conduction-band bottom 0.24 eV above r²SCAN's, whose gap is 0.79 eV with the supercell's settings. Unless it is said below, a deep level stays put while those edges move, so its depth changes by that edge's shift.", "At the level (+1/0) the hole is localised on and around one Se (one with 1 O and 1 Se neighbours). Its energy is taken from the orbital that it empties, in the distorted cell with that orbital filled, since r²SCAN would spread it out, and moves with the valence-band top from r²SCAN to HSE06.", "At a charge of 0, it has 1 Se at 1.79 Å, where Se had 1 Se at 2.42 Å, and lies 0.7 Å off the site. At a charge of −2, it has 1 Se at 1.80 Å, where Se had 1 Se at 2.42 Å, and lies 0.8 Å off the site, and one Se atom has moved 1.4 Å towards the defect's site. At a charge of +1 the defect has the localised hole. 42% of its orbital is on one Se, with 26% on one O and 16% on another Se nearby. The first Se's bond to O, of 1.79 Å, shortens by 0.06 Å, and its bond to Se, of 2.47 Å, shortens by 0.11 Å. Farther out, six Na at 2.94 to 5.65 Å move most, by 0.19 to 0.26 Å outwards.", "The following capture's numbers are only for information, and aren't settled, since the energy of one of its two charges isn't. At a charge of −2 the defect can capture a hole from the valence-band top, which frees 0.84 eV. Its luminescence isn't settled, since with the atoms held the charge of −1 didn't stay on the defect, so these numbers are only for information. The atoms then move, by 11.6 amu^½ Å in mass-weighted distance, and give 0.44 eV to phonons, so the emission peaks at 0.40 eV. Of that relaxation, 0.06 eV is the correction for the cell's size, mostly for the ions' polarisation beyond it. The motion and its forces are only those within the cell. By the forces that set off that motion, the phonons' mean energy is 7 meV, and so the Huang–Rhys factor is 65. That makes the band 0.13 eV wide at half its height in the cold, and 0.36 eV at 300 K. The two states' parabolas cross 0.09 eV up, which is the classical barrier to capture without light. Any error in HSE06's gap passes into these energies. This capture is at the level (−1/−2), 0.84 eV above the valence-band top and 0.55 eV below the conduction-band bottom. That isn't among the levels above, since the state at a charge of −1 misses being stable by 0.13 eV where it comes nearest. In that state, with one unpaired electron and 73% of the atoms' spin on three Se, it has 1 Se at 1.80 Å, where Se had 1 Se at 2.42 Å, and lies 0.7 Å off the site.", "At a charge of −2, but for the move of the conduction-band bottom to HSE06's, electrons are bound hardly more deeply than in the perfect crystal, if at all, and may lie on the host. So that charge isn't counted. Whether a charge more negative than 0 is stable isn't known, since that turns on an energy that this method can't give.", "These numbers aren't settled, and are only for information. With the Fermi level at the valence-band top, the formation energy came out at 2.22 eV at a charge of −1 and 3.06 eV at −2. Counted from the valence-band top, the runs put the level (0/−2) at 0.97 eV.", "The remaining notes are on the crystal's structure and ground state.", "Learned potentials relaxed some other structures of this formula and put them higher, and DFT didn't calculate them, so one may still be lower.", "At its size, the gap in r²SCAN is typically 20 to 40% too narrow, by our tests, and can be under half the real one."]}, "run_times": {"this_property": ["Our DFT code, r²SCAN single point (20 atoms, 30 k-points): 29 s on 4 vCPUs (Intel Xeon).", "Our DFT code, HSE06 single point with band energies (20 atoms, 32 k-points, bands at 2 k-points): 2.7 min on 32 vCPUs (Intel Xeon).", "Our DFT code, r²SCAN single point with band energies (20 atoms, 42 k-points, bands at 4 k-points): 45 s on 4 vCPUs (Intel Xeon).", "Our DFT code, r²SCAN DFPT Γ-point phonons, permittivity and Born charges with their ground state (20 atoms, 48 k-points, further k-points of its own for the field's response): 3.3 min on 16 vCPUs (Intel Xeon).", "Our DFT code, r²SCAN DFPT Γ-point phonons with their ground state (20 atoms, 180 k-points): 4.6 min on 16 vCPUs (Intel Xeon).", "pydefect, finite-size charge corrections, 36 runs: 2 to 9 s each on 4 vCPUs, summing to 2.6 min.", "Its runs, timed or not, include those on the perfect crystal, and any on an element, but not those behind its hull of competing phases."]}}